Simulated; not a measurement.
{"formula": "CuAl2Se3S", "space_group": "P1", "property": "band gap", "method": {"name": "HSE06, without phonons or spin–orbit coupling", "program": "dft", "known_error": "In our tests on 44 magnetic insulators of 3d metals, HSE06 missed the measured gap, mostly an edge of absorption, by 0.7 eV on average, and was usually too wide."}, "notes": ["The least direct gap is taken within one spin.", "HSE06's band edges were sought on its k-mesh, at points where the ground state's bands lie at or near their edges, and where its own levels pointed to a narrower gap. So a place that symmetry doesn't fix is usually taken from those bands, and is only rough.", "Coordinates of k are in the reciprocal axes of the conventional cell.", "The remaining notes are on the crystal's structure and ground state.", "r²SCAN can give a metal moments that are too large, or that the real one lacks, and can choose the wrong order."], "structure": {"cell": {"a": 5.53, "b": 5.585, "c": 6.457, "alpha": 64.5, "beta": 65.75, "gamma": 89.42}, "sites": [["Cu", "1a", 0, 0, 0], ["Al", "1a", 0.5198, 0.491, 0.9896], ["Al", "1a", 0.7601, 0.2415, 0.482], ["Se", "1a", 0.1389, 0.618, 0.2465], ["Se", "1a", 0.3851, 0.378, 0.7296], ["Se", "1a", 0.9004, 0.8618, 0.7318], ["S", "1a", 0.6372, 0.1297, 0.2368]], "relaxed_in": "r²SCAN", "starting_structure": "a calculated one from the Open Quantum Materials Database"}, "values": {"band_gap_eV": 0.41, "gap_type": "indirect", "valence_top_at": "Γ", "conduction_bottom_at": "zone-boundary point k = (0, 0, 0.5)", "least_direct_gap_eV": 0.81, "least_direct_gap_at": "near k = (0.43, −0.32, 0.2)", "sizes_of_the_largest_moments_within_atomic_spheres_μB": {"Cu": 0.4, "Se": 0.14}}, "ground_state": {"method": "r²SCAN", "program": "dft", "energy_above_hull_meV_per_atom": 70, "band_gap_eV": 0.0, "magnetic_order": "ferromagnetic"}, "notes_on_the_results": {"notes": ["Both edges belong to the minority spin."]}, "run_times": {"this_property": ["HSE06 single point with band energies, 4 runs (7 atoms, 100 k-points, spin-polarised): from 69 s (bands at 15 k-points) to 2.6 min (bands at 14 k-points) on 16 vCPUs, summing to 6.8 min.", "PBEsol+U single point (7 atoms, 3×3×3 k-mesh, spin-polarised): 9 s on 4 vCPUs (AMD EPYC).", "HSE06 single point (7 atoms, 100 k-points, spin-polarised): 66 s on 16 vCPUs (AMD EPYC).", "Together these used 2.1 vCPU-hours."]}}